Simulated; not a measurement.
{"formula": "BaZnF4", "space_group": "Cmc2_1", "property": "relaxed structure and ground state", "method": {"name": "optB88-vdW", "program": "VASP 6.6.1", "in_general": "The crystal is relaxed with density functional theory in VASP, a plane-wave PAW code, using optB88-vdW, a nonlocal van der Waals functional, with spin. DFT starts from a learned potential's guess (PET-MAD or PET-OMat) where that lies near the starting structure, and from the starting structure too where the guess goes far. A few collinear magnetic orders are tried wherever a moment survives, and the relaxation keeps the starting symmetry unless such an order lowers it. All this is at 0 K, for perfectly ordered crystals, without zero-point energy, spin–orbit coupling or a Hubbard U. VASP gives the energies, forces and stresses, and our own optimiser moves the atoms and the cell, with the stress corrected for the finite cutoff."}, "values": {"volume_Å3_per_atom": 15.01, "density_g_per_cm3": 5.14, "formation_energy_eV_per_atom": -3.322, "band_gap_eV": 4.72, "least_direct_gap_eV": 4.72, "magnetic_order": "none"}, "structure": {"cell": {"a": 4.248, "b": 14.528, "c": 5.836}, "sites": [["Ba", "4a", 0, 0.1463, 0], ["Zn", "4a", 0, 0.4114, 0.0371], ["F", "4a", 0, 0.0777, 0.5485], ["F", "4a", 0, 0.2998, 0.2415], ["F", "4a", 0, 0.3302, 0.7645], ["F", "4a", 0, 0.4702, 0.3668]], "relaxed_in": "optB88-vdW", "starting_structure": "a measured one from the Crystallography Open Database", "before_relaxation": {"space_group": "Cmc2_1", "cell": {"a": 4.204, "b": 14.573, "c": 5.848}, "sites": [["Ba", "4a", 0, 0.1474, 0], ["Zn", "4a", 0, 0.413, 0.037], ["F", "4a", 0, 0.0807, 0.5455], ["F", "4a", 0, 0.3022, 0.2374], ["F", "4a", 0, 0.3336, 0.7662], ["F", "4a", 0, 0.4712, 0.3626]]}}, "measured": ["Measured at 290 K: a = 4.204 Å, b = 14.573 Å and c = 5.848 Å (Posse et al., Acta Crystallographica B, 2009; COD 2104455). The relaxed volume is 0.5% larger. In the measured cell, the relaxed fractional coordinates put every atom within 0.06 Å of its measured place."], "notes_on_the_results": {"notes": ["Relaxed BaZnF₄: space group Cmc2_1, 12 atoms in the primitive cell, 15.01 Å³ per atom, 5.14 g/cm³", "Neighbours: Ba has 11 F at 2.64 to 3.35 Å [2 more F at 3.95 Å]. Zn has 6 F at 1.98 to 2.13 Å [ZnF₆ octahedron, angles 78 to 97°]. F1 has 2 Zn at 2.13 Å (171° apart) and 3 Ba (1 at 2.82, 1 at 3.27 and 1 at 3.35 Å). F2 has 1 Zn at 2.01 Å and 3 Ba (1 at 2.64 and 2 at 2.72 Å). F3 has 1 Zn at 1.98 Å and 3 Ba (2 at 2.65 and 1 at 3.00 Å). F4 has 2 Zn at 1.99 and 2.11 Å (144° apart) and 2 Ba at 2.83 Å. The shortest Ba–Zn distance is 3.54 Å and Zn–Zn 3.89 Å.", "Formation energy: −3.322 eV per atom, from bcc Ba (space group Im-3m), hcp Zn (space group P6_3/mmc) and F₂ molecules.", "Magnetism: no moments survive from a start with parallel spins.", "Band gap (optB88-vdW): 4.72 eV, direct, at Γ. The valence bands are as high at a point near k = (0.4, 0, 0), to within 0.01 eV. Here k is in the reciprocal axes of the conventional cell."]}, "run_times": {"this_calculation": ["VASP, optB88-vdW single point, 2 runs (12 atoms): 60 s (36 k-points, spin-polarised, light settings) and 94 s (135 k-points) on 16 vCPUs (AMD EPYC).", "The learned potential PET-OMat, finite-difference Hessian to precondition DFT's relaxation (12 atoms): 10 s on 4 vCPUs (Intel Xeon).", "VASP, optB88-vdW relaxation (12 atoms, 36 k-points, 3 steps): 2.9 min on 16 vCPUs (Intel Xeon).", "VASP, optB88-vdW single point with band energies (12 atoms, 48 k-points, bands at 112 k-points): 2.5 min on 16 vCPUs (AMD EPYC).", "Together these used 2.1 vCPU-hours."]}}